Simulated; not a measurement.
{"formula": "Sc2Ni2Ga3", "space_group": "C2/m", "property": "plasma frequency and Fermi velocity", "method": {"name": "r²SCAN", "program": "The DFT code and BoltzTraP2 26.3.1", "known_error": "In our tests on 28 metals, its plasma frequencies missed the measured ones by 13% in the median and were mostly too high, most of all in the magnets Fe and FeSn, at 1.7 and 2.6 times the measured."}, "notes": ["BoltzTraP2 interpolated the bands from 1411 irreducible k-points. The sums over the Fermi surface are at 300 K, without spin–orbit coupling. The plasma frequency is Drude's, unscreened. All electrons are taken to have one mean free path λ, which isn't calculated. Correlations that make electrons heavier are left out."], "values": {"plasma_frequency_eV": 4.02, "rms_fermi_velocity_1e5_m_per_s": 3.65, "resistivity_times_mean_free_path_1e-16_ohm_m2": 12.9, "lowest_plasma_frequency_eV": 2.76, "highest_plasma_frequency_eV": 4.69, "resistivity_times_mean_free_path_along_best_axis_1e-16_ohm_m2": 9.92, "resistivity_times_mean_free_path_along_worst_axis_1e-16_ohm_m2": 25.7}, "structure": {"cell": {"a": 9.447, "b": 3.964, "c": 6.353, "beta": 114.19}, "sites": [["Sc", "4i", 0.3515, 0, 0.218], ["Ni", "4i", 0.366, 0, 0.7922], ["Ga", "2a", 0, 0, 0], ["Ga", "4i", 0.1265, 0, 0.4487]], "relaxed_in": "r²SCAN", "starting_structure": "a calculated one from the Alexandria database"}, "ground_state": {"method": "r²SCAN", "program": "dft", "energy_above_hull_meV_per_atom": 50, "magnetic_order": "none"}, "notes_on_the_results": {"notes": ["The plasma frequency is 4.69 eV along b, 4.34 at 2° from a and 2.76 at 2° from the normal to the ab plane, with a root mean square of 4.02. On their own k-mesh, these sums have 0.72 states per eV and atom at the Fermi level.", "The resistivity times λ is 9.92 × 10⁻¹⁶ Ω m² along b, 10.8 at 3° from a and 25.7 at 3° from the normal to the ab plane, with a harmonic mean of 12.9."]}, "run_times": {"this_property": ["r²SCAN single point with band energies, 5 runs (7 atoms, 450 k-points): from 10 s (bands at 518 k-points) to 25 s (bands at 320 k-points) on 16 vCPUs, summing to 78 s.", "BoltzTraP2, band interpolation and Boltzmann transport, 3 runs (7 atoms, 5 bands): from 7 s (218 irreducible k-points) to 10 s (1,411 irreducible k-points) on 4 vCPUs (AMD EPYC), summing to 25 s.", "Together these used 22 vCPU-minutes."]}}